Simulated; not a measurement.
{"formula": "BaCrF6", "space_group": "C2/m", "property": "relaxed structure and formation energy", "method": {"name": "r²SCAN+U (U = 1 eV on Cr)", "program": "dft", "known_error": "On oxides and halides with a U in our tests, it missed measured formation enthalpies by 0.03 eV per atom and volumes by 1% on average. Its competing phases and elements may have used one too. Put on one zero, their energies agreed within 0.13 meV per atom in nine of ten, but about one magnetic run in fifty ended in another state."}, "notes": ["A learned potential took the relaxation's first steps, and DFT finished it. No distortion of lower symmetry was looked for, except any that an order of spins or orbitals brings, so the crystal may be unstable against one.", "The hull is built from a list of measured and predicted phases of these elements, in the same method. Most of those were relaxed by a learned potential and then loosely by DFT, which in a few left the potential's cell as it was.", "The energies of the metals with a U, and of O₂, F₂ and Cl₂, each have a shift that is fitted to measured formation enthalpies.", "In our tests on fluorides of Cr and Co, the method favoured the metal's higher valence by about 0.2 eV per metal atom, which bears on the energy above the hull.", "A label such as F1 counts that element's sites, in the structure's order.", "The formation energy is relative to bcc Ba, Cr's fitted energy and F₂'s fitted energy.", "In our tests on five chlorides and bromides, the gap in r²SCAN with a U was up to 1.5 eV too narrow. We have tested no fluoride, whose gap may be several eV too narrow.", "r²SCAN+U can choose the wrong magnetic order, or give one to a crystal that really has none.", "With a U, an order of the d orbitals can distort a crystal far more than it really does."], "caution": "Some of these results are doubtful; see the notes after them.", "structure": {"cell": {"a": 6.433, "b": 7.43, "c": 4.774, "beta": 102.79}, "sites": [["Ba", "2a", 0, 0, 0], ["Cr", "2d", 0, 0.5, 0.5], ["F", "4i", 0.2289, 0, 0.577], ["F", "8j", 0.0949, 0.3299, 0.7697]], "relaxed_in": "r²SCAN+U (U = 1 eV on Cr)", "before_relaxation": {"source": "a measured one from the Crystallography Open Database", "space_group": "R-3m", "cell": {"a": 7.328, "c": 7.137}, "sites": [["Ba", "3a", 0, 0, 0], ["Cr", "3b", 0, 0, 0.5], ["F", "18h", 0.121, 0.879, 0.639]]}}, "values": {"formation_energy_eV_per_atom": -3.347, "energy_above_hull_meV_per_atom": 0, "band_gap_eV": 1.07, "gap_is_direct": true, "least_direct_gap_eV": 1.07, "density_g_per_cm3": 4.53, "volume_Å3_per_atom": 13.91, "magnetic_order": "ferromagnetic", "kind_of_order_is_decided_in_this_method": false, "net_moment_μB_per_formula_unit": 2.0, "dimensions_of_bonding": 3, "is_polar": false, "nearest_neighbours_Å": {"Cr–F": 1.81, "Ba–F": 2.75}, "neighbours": {"Ba": "12 F at 2.75 to 2.89 Å", "Cr": "6 F (4 at 1.81 and 2 at 1.86 Å) [CrF₆ octahedron]", "F1": "1 Cr at 1.86 Å and 2 Ba at 2.75 and 2.82 Å", "F2": "1 Cr at 1.81 Å and 2 Ba at 2.81 and 2.89 Å"}, "shortest_distances_of_other_pairs_Å": {"Ba–Cr": 3.56}, "lowest_mixture_of_other_formulas": [{"formula": "BaCr2F10", "space_group": "Imm2", "share_of_atoms": 0.812, "formation_energy_eV_per_atom": -3.041, "structure_is_by_analogy": true}, {"formula": "BaF2", "space_group": "Fm-3m", "share_of_atoms": 0.188, "formation_energy_eV_per_atom": -4.197, "structure_is_from": "the Materials Project"}], "energy_above_that_mixture_meV_per_atom": -89}, "measured": ["Measured at an unlisted temperature, in space group R-3m: a = 7.328 Å and c = 7.137 Å (Siebert and Hoppe, Zeitschrift für anorganische und allgemeine Chemie 391, 126, 1972; COD 1525278). The relaxed volume is 0.6% larger. The relaxed crystal is less symmetric than the measured one: its cell's shape differs by strains of up to 2.0%, and its atoms are displaced by up to 0.13 Å.", "Measured on BaCrF6 (R-3m): volume 13.83 Å³/atom (diffraction)."], "notes_on_the_results": {"notes": ["The lowest orders that were compared lie within 1 meV per magnetic atom of each other, so in this method the crystal would order only below about 10 K, if at all, unless other pairs of spins couple more strongly.", "The crystal's relaxation began in space group R-3m with 8 atoms in the primitive cell, and didn't keep that symmetry.", "Through its 12 F, Ba shares faces with 2 Cr, edges with 6 Ba, and corners with 6 Cr. Through its 6 F, Cr shares faces with 2 Ba, and corners with 6 Ba.", "Learned potentials relaxed some other structures of this formula and put them higher, and DFT didn't calculate them, so one may still be lower.", "The magnetic order is undecided, since the lowest states are too close to rank with confidence.", "The gap depends on the order: in r²SCAN+U and on the same k-points, another state, with opposed spins and no net moment, has a gap that is 0.10 eV wider.", "Occupations of the d shells' natural orbitals, out of 1 for each spin, with U = 1 eV on Cr: Cr, majority 0.97, 0.96, 0.36, 0.31, 0.27 and minority 0.29, 0.28, 0.19, 0.15 × 2.", "The electrons with a U may settle in several states, and this is the lowest that a search found in this cell. The orbitals with a U have less symmetry than the starting structure, and the atoms were free to follow.", "The band gap is direct, at the zone-boundary point k = (0, 1, 0). Both edges of the gap belong to the majority spin. Here k is in the reciprocal axes of the conventional cell."]}, "run_times": {"relaxation_and_ground_state": ["r²SCAN+U single point (8 atoms, 100 k-points, spin-polarised): 10 s on 4 vCPUs (AMD EPYC).", "r²SCAN+U search for the lowest filling of the orbitals, 3 runs (8 atoms, 3×3×3 k-mesh, spin-polarised, light settings): 8 to 40 s each on 4 vCPUs (AMD EPYC), summing to 66 s.", "r²SCAN+U single point, 20 runs: from 7 s (8 atoms, 80 k-points, light settings) to 15 s (16 atoms, 40 k-points, spin-polarised, light settings) on 4 vCPUs (AMD EPYC), summing to 3.4 min.", "r²SCAN+U single point, 4 runs (spin-polarised): from 10 s (16 atoms, 48 k-points, light settings) to 40 s (32 atoms, 96 k-points) on 16 vCPUs (AMD EPYC), summing to 76 s.", "r²SCAN+U relaxation (8 atoms, 100 k-points, spin-polarised, 11 steps): 33 s on 4 vCPUs (AMD EPYC).", "r²SCAN+U relaxation, 5 runs (spin-polarised): from 13 s (8 atoms, 384 k-points, 2 steps) to 28 s (16 atoms, 192 k-points, 2 steps) on 16 vCPUs (AMD EPYC), summing to 89 s.", "r²SCAN+U single point with band energies, 2 runs (8 atoms, 384 k-points, spin-polarised): 9 s (bands at 5 k-points) and 13 s (bands at 177 k-points) on 16 vCPUs (AMD EPYC).", "Together these used 71 vCPU-minutes."]}}